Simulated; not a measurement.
{"formula": "SiC", "space_group": "F-43m", "property": "the optical frequencies, with the atoms that move in each", "method": {"name": "lattice dynamics at Γ, starting from the crystal as relaxed in rVV10", "program": "VASP 6.6.1", "run_in": "rVV10", "as_run": ["VASP calculated the vibrations at Γ from displacements in rVV10, for the relaxed crystal."], "in_general": "The harmonic frequencies at the zone centre of the primitive cell are calculated in the ground state's own method and magnetic order, for a metal or an insulator. They leave out the longitudinal shift, anharmonicity and the rest of the zone, so they can't show that a crystal is stable. Against 15 or more crystals' measurements, r²SCAN's and HSE06's highest frequency was typically 2 or 3% off, more if soft. Our DFT code gives the force constants, or VASP the forces on displaced atoms, from which our own scripts take them. The scripts impose the crystal's symmetry and the acoustic sum rule, and find the modes."}, "notes": ["VASP calculated the vibrations at Γ from displacements in rVV10, for the relaxed crystal."], "values": {"lowest_optical_vibration_at_Γ_in_cm⁻¹": 764, "highest_vibration_at_Γ_without_the_longitudinal_shift_in_cm⁻¹": 764}, "structure": {"cell": {"a": 4.394}, "sites": [["Si", "4a", 0, 0, 0], ["C", "4c", 0.25, 0.25, 0.25]], "relaxed_in": "rVV10", "starting_structure": "a measured one from the Crystallography Open Database"}, "notes_on_the_results": {"notes": ["Optical vibrations at Γ in cm⁻¹: 764 (×3). Its kinetic energy is 70% C and 30% Si. In a polar crystal these are the transverse frequencies.", "Each element's frequency in cm⁻¹, if one of its atoms moved in every primitive cell, all in step, with the other atoms held, as a root mean square over sites and directions: Si 418 and C 640. That leaves out the forces between an atom and its own copies, the nearest 3.1 Å away, so an atom that moved alone could be far faster. The root mean square of all the frequencies at Γ, with the three acoustic ones as zero, is 540 cm⁻¹."]}, "run_times": {"this_calculation": ["VASP, rVV10 forces in one displaced cell for Γ phonons, 2 runs (2 atoms, 432 k-points): 14 s each on 16 vCPUs."]}}